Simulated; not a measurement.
{"formula": "NaFeBr4", "space_group": "Pnma", "property": "Bader charges", "method": {"name": "r²SCAN+U+rVV10 (U = 2.5 eV on Fe), with Bader's analysis of the density", "program": "our DFT code", "known_error": "In our tests on over 100 crystals, our DFT code's and VASP's mean charges of an element differed by 0.01 e in the median, and by about 0.3 e at most, in perchlorates, where our DFT code's match a calculation with all the electrons."}, "notes": ["Sites are numbered by element in the order of the structure's list, and are given only where an element's atoms differ by 0.05 e or more.", "A Bader charge is not an oxidation state: in a salt it's usually smaller, and in an alloy it also counts how the atoms share the space.", "Our own script averages the atoms' charges, and gives any maximum of the density on a bond between two like atoms of a non-metal or metalloid to those atoms.", "The remaining notes are on the crystal's structure and ground state.", "In our tests on five chlorides and bromides, the gap in r²SCAN with a U was up to 1.5 eV too narrow.", "r²SCAN+U+rVV10 can choose the wrong magnetic order, or give one to a crystal that really has none."], "values": {"mean_charges_e": {"Na": 0.89, "Fe": 1.41, "Br": -0.58}, "charges_of_unlike_sites_e": {"Br1": -0.54, "Br2": -0.58, "Br3": -0.59}, "mean_basin_volumes_Å3": {"Na": 10.2, "Fe": 12.2, "Br": 40.3}}, "structure": {"cell": {"a": 13.662, "b": 7.413, "c": 7.337}, "sites": [["Na", "4c", 0.1543, 0.25, 0.0486], ["Fe", "4c", 0.3988, 0.25, 0.2993], ["Br", "4c", 0.038, 0.25, 0.385], ["Br", "4c", 0.4496, 0.25, 0.6062], ["Br", "8d", 0.2023, 0.4984, 0.7354]], "relaxed_in": "r²SCAN+U+rVV10 (U = 2.5 eV on Fe)", "starting_structure": "a calculated one from the Materials Project"}, "ground_state": {"method": "r²SCAN+U+rVV10", "program": "our DFT code", "energy_above_hull_meV_per_atom": 22, "magnetic_order": "antiferromagnetic"}, "run_times": {"this_property": ["Our DFT code, r²SCAN+U+rVV10 single point with Bader charges (48 atoms, 32 k-points, spin-polarised): 3.1 min on 16 vCPUs (Intel Xeon)."]}}